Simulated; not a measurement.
{"formula": "BaZnOS", "space_group": "Pca2_1", "property": "effective masses", "method": {"name": "r²SCAN without spin–orbit coupling or phonons, as the bare bands' conductivity masses, averaged over each edge's carriers at 300 K", "program": "The DFT code and BoltzTraP2 26.3.1", "known_error": "In our tests against HSE06 with spin–orbit coupling, r²SCAN's mean masses were 8% off for the electrons of 12 semiconductors and 13% off for the holes of nine, which were mostly too light."}, "notes": ["A carrier's mass is the harmonic mean over directions.", "The distance to the next band is the least at one k-point, among the states within 0.1 eV of the edge.", "The remaining notes are on the crystal's structure and ground state.", "The gap of an oxide of Zn, Cd, In or tetravalent Sn in r²SCAN is often half the real one."], "values": {"electron_mass_mₑ": 0.31, "electron_masses_by_direction_mₑ": {"along b": 0.23, "along c": 0.35, "along a": 0.4}, "electron_density_of_states_mass_mₑ": 0.31, "effective_density_of_conduction_states_at_300_K_per_cm3": 4.4e+18, "conduction_bottom_at": "Γ", "distance_to_the_next_conduction_band_eV": 0.64, "hole_mass_mₑ": 1.1, "hole_masses_by_direction_mₑ": {"along c": 0.43, "along b": 2.7, "along a": 24}, "hole_density_of_states_mass_mₑ": 5.1, "effective_density_of_valence_states_at_300_K_per_cm3": 2.9e+20, "valence_top_at": "Γ", "distance_to_the_next_valence_band_eV": 0.0}, "structure": {"cell": {"a": 6.295, "b": 8.907, "c": 6.024}, "sites": [["Ba", "4a", 0.0216, 0.1988, 0], ["Zn", "4a", 0.0953, 0.5748, 0.0269], ["O", "4a", 0.1291, 0.535, 0.362], ["S", "4a", 0.0239, 0.836, 0.0019]], "relaxed_in": "r²SCAN", "starting_structure": "a calculated one from the Open Quantum Materials Database"}, "ground_state": {"method": "r²SCAN", "program": "dft", "energy_above_hull_meV_per_atom": 96, "magnetic_order": "none"}, "notes_on_the_results": {"notes": ["The remaining notes are on the crystal's structure and ground state.", "The crystal lies 96 meV per atom above another structure of this formula, a measured one (COD 4310117) in space group Cmcm."]}, "run_times": {"this_property": ["r²SCAN single point with band energies, 6 runs (16 atoms, 36 k-points): from 14 s (bands at 248 k-points) to 53 s (bands at 320 k-points) on 16 vCPUs, summing to 3.2 min.", "BoltzTraP2, band interpolation and Boltzmann transport (16 atoms, 9 bands, 682 irreducible k-points): 17 s on 4 vCPUs (Intel Xeon).", "Together these used 52 vCPU-minutes."]}}